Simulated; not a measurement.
{"formula": "TiV2PtN", "space_group": "P4/mmm", "property": "orbital make-up of the electronic states", "method": {"name": "r²SCAN, with Löwdin's projections of the states", "program": "our DFT code", "known_error": "In our tests on 61 crystals, our DFT code and VASP agreed within 0.05 eV on a centre and 1 point on a share nine times in ten, but another choice of orbitals often changes a share by 10 to 60% of itself, and typically moves a centre by 0.1 eV, or by 0.3 for an early metal's d and 0.7 for a metal's p."}, "notes": ["Our DFT code projects the states on free atoms' orbitals, made orthogonal by Löwdin's method, and our own script averages over energy, so counts and shares are approximate.", "A shell's centre is the mean energy of the middle 80% of its filled states, over all its element's atoms, and its marks are the means around their 10% and 90% points. Its count includes its share of the bonds, so a formally empty shell has one too.", "What a shell has below the lowest energy that is counted, as in the 2s bands of N, O and F, is left out, so its count can be short.", "Energies are from the Fermi level, and states are counted down to −12 eV. A shell may have gaps between its marks, so its centre is a mean and needn't be a level. Weight in a distant band can pull a mark far out, and the centre too.", "Densities of states are of both spins, and are converged to about 5%, except beside narrow peaks and in dips. Those at the Fermi level are averaged over about 0.1 eV, so beside a steep edge they take in its tail.", "The rest of the states lies in shells that aren't named, such as most elements' outer s, or in no orbital, as between the atoms. Most metals' empty p shells aren't projected on, so their neighbours' counts and shares take in part of that weight.", "These states are calculated without spin–orbit coupling, which would split Pt 5d.", "The remaining notes are on the crystal's structure and ground state.", "r²SCAN can give a metal moments that are too large, or that the real one lacks, and can choose the wrong order."], "caution": "The crystal's structure or ground state is in some doubt; see the notes after the results.", "values": {"filled_shells": {"Ti 3d": {"electrons_per_atom": 2.7, "centre_eV": -2.46, "lower_mark_eV": -5.8, "upper_mark_eV": -0.5}, "V 3d": {"electrons_per_atom": 3.7, "centre_eV": -1.97, "lower_mark_eV": -5.7, "upper_mark_eV": -0.4}, "Pt 5d": {"electrons_per_atom": 8.9, "centre_eV": -3.68, "lower_mark_eV": -4.7, "upper_mark_eV": -2.1}, "N 2p": {"electrons_per_atom": 4.2, "centre_eV": -5.82, "lower_mark_eV": -7.2, "upper_mark_eV": -3.8}}, "states_at_the_fermi_level_per_eV_per_atom": 0.37, "mean_states_per_eV_per_atom_in_ranges_from_the_fermi_level": {"−1.5 to 0 eV": 0.98, "−0.3 to 0 eV": 0.56, "0 to 0.3 eV": 0.3, "0 to 1.5 eV": 0.78}, "shares_at_the_fermi_level_percent": {"V 3d": 63, "Ti 3d": 16, "Pt 5d": 11, "N 2p": 1, "the rest": 9}, "states_at_the_fermi_level_per_eV_per_atom_of_its_element": {"Ti 3d": 0.3, "V 3d": 0.58, "Pt 5d": 0.21, "N 2p": 0.021}}, "structure": {"cell": {"a": 3.931, "c": 4.123}, "sites": [["Ti", "1a", 0, 0, 0], ["V", "2e", 0, 0.5, 0.5], ["Pt", "1c", 0.5, 0.5, 0], ["N", "1b", 0, 0, 0.5]], "relaxed_in": "r²SCAN", "starting_structure": "a calculated one from the Alexandria database"}, "ground_state": {"method": "r²SCAN", "program": "our DFT code", "energy_above_hull_meV_per_atom": 0, "magnetic_order": "antiferromagnetic"}, "notes_on_the_results": {"notes": ["Within 1.5 eV of the Fermi level the density of states, per eV and atom and averaged over about 0.1 eV, is highest (1.33) at +1.45 eV. Within 1.5 eV of the Fermi level it is lowest (0.28) at +0.15 eV.", "The remaining notes are on the crystal's structure and ground state.", "In its magnetic order, a distortion shifts atoms by up to 0.02 Å, which is averaged out in the structure that is given."]}, "run_times": {"this_property": ["Our DFT code, r²SCAN single point with density of states (20 atoms, 225 k-points, 1,296-point k-mesh for the density of states, spin-polarised): 50 s on 16 vCPUs (AMD EPYC)."]}}